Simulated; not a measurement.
{"formula": "UAu2Si2", "space_group": "I4/mmm", "property": "band gap", "method": {"name": "HSE06, without phonons or spin–orbit coupling", "program": "dft", "known_error": "In our tests HSE06 closed several narrow gaps, of up to 0.3 eV, and an optical one of 0.75 eV. A zero can also be false where the real crystal has a lower symmetry."}, "notes": ["The remaining notes are on the crystal's structure and ground state.", "A partly filled 5f shell has several states in r²SCAN, and a calculation can end in one that is up to 0.1 eV per atom above the lowest, with another gap and another ranking of the magnetic orders. In our tests, r²SCAN's volumes for metals with moments on uranium ran from 4% too small to 7% too large.", "DFT can miss strong correlation in the 5f bands of uranium, so the real states at the Fermi level may be quite different.", "r²SCAN can give a metal moments that are too large, or that the real one lacks, and can choose the wrong order."], "caution": "The crystal's structure or ground state is in some doubt; see the notes after the results.", "structure": {"cell": {"a": 4.242, "c": 10.406}, "sites": [["U", "2a", 0, 0, 0], ["Au", "4d", 0, 0.5, 0.25], ["Si", "4e", 0, 0, 0.3886]], "relaxed_in": "r²SCAN", "starting_structure": "a calculated one from the Materials Project"}, "values": {"band_gap_eV": 0.0}, "measured": ["Measured: band gap 0 eV (a metal, no gap)."], "ground_state": {"method": "r²SCAN", "program": "dft", "energy_above_hull_meV_per_atom": 0, "band_gap_eV": 0.0, "band_gap_with_spin_orbit_eV": 0.0, "magnetic_order": "antiferromagnetic"}, "notes_on_the_results": {"notes": ["The remaining notes are on the crystal's structure and ground state.", "The ground state's moments on uranium are the spins alone, without the orbital moments that spin–orbit coupling brings. The real moments on uranium, and their order, may be quite different, and in many such metals they vanish."]}, "run_times": {"this_property": ["HSE06 single point with band energies (10 atoms, 147 k-points, bands at 11 k-points, spin-polarised): 5.5 min on 16 vCPUs (AMD EPYC).", "HSE06 single point with band energies (10 atoms, 147 k-points, bands at 11 k-points, spin-polarised): 4.9 min on 32 vCPUs (AMD EPYC).", "PBEsol+U single point, 4 runs (10 atoms, 16 k-points, spin-polarised): 7 to 15 s each on 4 vCPUs (AMD EPYC), summing to 39 s.", "PBEsol+U search for the lowest filling of the orbitals (10 atoms, 16 k-points, spin-polarised, light settings): 24 s on 4 vCPUs (AMD EPYC).", "Together these used 4.2 vCPU-hours."]}}